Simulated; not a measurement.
{"property": "migration barrier of a dopant or an impurity", "host": "InGaZnO4", "host_structure": "ordered crystalline", "guest": "Au", "defect": "interstitial Au", "charge": 1, "unpaired_electrons": 0, "choice_of_charge": "A rough first look in r²SCAN tried the charges +3, +1 and −1. This one was taken as the lowest of those over part of the gap. It needn't be the stable one at a given Fermi level.", "definition": "The highest point of the lowest path that was found on which the guest can travel without end in at least one direction, counted from the defect's lowest form (a form is a relaxed local minimum), at a fixed charge and spin. As for diffusion in equilibrium, the path needn't pass through that form, though a guest that starts there has to get out of it first. The guest may take a host atom's site while that atom stays beside it (within 3.3 Å for the lowest form, unless the path has a lower one, and about 4.6 Å on the way, or 0.3 Å more in the larger cell). It leaves out the energy to form the defect, and any trapping at others.", "method": "Plane-wave PAW DFT in our DFT code, on the host's r²SCAN lattice, with the supercell fixed and all atoms free. Forms were relaxed from many starts and joined by climbing-image elastic bands, in r²SCAN at 420 eV, in 84 sites with one mean-value k-point. The search then went on from its low forms and hops in 252 sites with one mean-value k-point. In all it took 184 relaxations and 142 bands in r²SCAN. r²SCAN's barrier is from single points on the deciding structures, at 520 eV with 2×2×2 k-points. HSE06's adds to each of those the change from r²SCAN to HSE06 in the 84-site cell, where both relaxed the forms and the bands. HSE06 had no search of its own. The barrier has no spin polarisation. Single points at 420 eV, with the searches' k-points, then tested the lowest form and the highest saddle against r²SCAN's triplet and, if that lay under 2.5 eV above, against a start with opposite spins. Warnings about magnetism can come from those. A charged cell has a uniform background, and no correction, which would nearly cancel in a barrier. There is no zero-point, thermal, spin–orbit or added dispersion term.", "known_errors": "Against measured barriers of interstitials, r²SCAN missed 13 in covalent semiconductors, mostly silicon, by 0.11 eV on average (at worst 0.75 too low); 5 of H, Li and He in TiO₂, SnO₂ and In₂O₃ by 0.42 eV on average (at worst 1.15 too low); and 10 loosely measured ones, most in nitrides, by 0.43 eV on average (at worst 1.15 too low). HSE06 did about as well. None was of a halogen or in HfO₂, ZrO₂ or Al₂O₃, and a measured barrier can include trapping or be along a harder direction. The search can miss a lower form or path. A second one, with other random starts and twice the effort, moved 3 of 97 barriers by over 0.1 eV. VASP, on the same structures, came within 0.02 eV of 18 r²SCAN barriers of closed-shell defects in hosts with a gap, on average, and 0.11 at worst.", "doubts": ["Some of these results are doubtful; see the notes after them."], "migration_barrier_eV": {"r2SCAN": 1.08, "HSE06": 1.03}, "r2SCAN_barrier_is_for_travel": "along [0 1 0]", "directions": {"about": "These are r²SCAN's as relaxed, and those by extent count from form A. Directions and planes are in the conventional cell, and stand for their equivalents, which together may span more dimensions than one path does. All but the lowest had a lighter search, and so are upper bounds.", "r2SCAN_barriers_by_extent_of_travel_eV": {"along [0 1 0]": 1.08, "within the (0 0 1) plane": 1.32, "in all three dimensions": 2.78}}, "path": {"about": "Structures and energies here are r²SCAN's as relaxed, before the final single points, and energies count from form A. A letter stands for all of a form's copies by symmetry, and a hop may be taken either way. Up to five of the lowest forms are listed, with those on the path. Other atoms than those named may lie well off their sites.", "forms": {"A": {"r2SCAN_energy_eV": 0.0, "is": "Au between the sites. Nearest to the guest are 2 O at 1.97 Å and 2 Zn at 2.44 Å."}, "B": {"r2SCAN_energy_eV": 0.08, "is": "Au between the sites. Nearest to the guest are 2 O at 2.02 Å, 1 O at 2.43 Å and 1 In at 2.50 Å."}, "C": {"r2SCAN_energy_eV": 0.2, "is": "Au between the sites. Nearest to the guest are 2 O at 2.01 to 2.03 Å and 1 O at 2.44 Å."}, "D": {"r2SCAN_energy_eV": 0.26, "is": "Au between the sites. Nearest to the guest are 2 O at 2.00 to 2.02 Å and 1 Ga at 2.30 Å."}, "E": {"r2SCAN_energy_eV": 0.26, "is": "Au between the sites. Nearest to the guest are 2 O at 1.97 to 1.99 Å and 1 Zn at 2.36 Å."}, "F": {"r2SCAN_energy_eV": 0.27, "is": "Au between the sites. Nearest to the guest are 2 O at 2.00 to 2.01 Å, 1 O at 2.38 Å and 1 In at 2.50 Å."}, "G": {"r2SCAN_energy_eV": 0.45, "is": "Au between the sites. Nearest to the guest are 2 O at 1.96 to 1.97 Å and 1 Zn at 2.36 Å."}}, "hops": [{"hop": 1, "between": ["F", "G"], "largest_moves": "Au by 1.1 Å", "r2SCAN_energies_along_it_eV": [0.27, 0.42, 0.68, 0.52, 0.45]}, {"hop": 2, "between": ["F", "F"], "largest_moves": "Au by 1.8 Å", "r2SCAN_energies_along_it_eV": [0.27, 0.51, 1.08, 0.65, 0.37, 0.27], "is_the_highest": true}], "a_sequence_of_hops_that_repeats": [1, 1, 2], "at_the_highest_saddle": "Nearest to the guest are 1 O at 2.00 Å and 2 O at 2.35 Å.", "r2SCAN_top_of_the_lowest_path_found_that_passes_through_A_as_relaxed_eV": 1.16}, "r2SCAN_as_relaxed_by_sites_in_the_supercell_eV": {"84": 0.87, "252": 1.08, "84, for the larger cell's form and saddle": 0.77}, "structures": {"about": "The cells are the host's r²SCAN ones. The atoms are those within 4.5 Å of the guest, in Å from it, as r²SCAN relaxed them. The saddle needn't lie beside the lowest form.", "space_group": "P2/m (10)", "conventional_cell_ang": [[5.758, 0.0, 0.0], [0.0, 3.296, 0.0], [-2.003, 0.0, 8.598]], "supercell_ang": [[7.76, 9.887, -8.598], [7.76, -9.887, -8.598], [-9.513, 9.887, -8.598]], "lowest_form": ["Au 0.00 0.00 0.00", "O -1.47 0.00 1.31", "O 1.47 0.00 -1.31", "Zn 1.71 0.01 1.73", "Zn -1.71 0.00 -1.73", "O 2.13 -1.68 0.93", "O -2.13 -1.68 -0.94", "O -2.13 1.69 -0.93", "O 2.13 1.69 0.93", "Ga 2.13 -1.74 -1.32", "Ga -2.13 -1.74 1.32", "Ga -2.13 1.75 1.32", "Ga 2.13 1.75 -1.32", "O 0.92 0.00 3.41", "O -0.92 0.00 -3.41", "O 1.06 -3.25 -1.02", "O -1.06 -3.25 1.02", "O -1.06 3.26 1.02", "O 1.06 3.26 -1.02", "Zn 0.94 -3.24 1.32", "Zn -0.94 -3.24 -1.32", "Zn -0.94 3.24 -1.32", "Zn 0.94 3.24 1.32", "O -2.02 -1.70 3.24", "O 2.02 -1.70 -3.24", "O -2.02 1.71 3.24", "O 2.02 1.71 -3.24", "O 3.94 -1.69 -0.94", "O -3.94 -1.69 0.94", "O -3.94 1.70 0.94", "O 3.94 1.70 -0.94", "In -1.05 0.00 4.27", "In 1.05 0.00 -4.27", "Ga -3.97 -1.69 -1.24", "Ga 3.97 -1.69 1.23", "Ga -3.97 1.70 -1.23", "Ga 3.97 1.70 1.23"], "highest_saddle": ["Au 0.00 0.00 0.00", "O -1.98 0.00 -0.25", "O 1.64 -1.64 0.38", "O 1.64 1.64 0.38", "In -0.29 1.80 1.83", "In -0.29 -1.80 1.83", "Ga -1.54 0.00 -2.09", "O -0.42 -1.63 -2.04", "O -0.42 1.63 -2.04", "O 0.75 0.00 2.60", "Zn 1.60 1.66 -1.68", "Zn 1.60 -1.66 -1.68", "In 2.66 0.00 1.43", "O 2.62 0.00 -2.00", "O -1.23 3.24 0.31", "O -1.23 -3.24 0.31", "In -3.32 0.00 1.38", "O -2.29 1.61 2.40", "O -2.29 -1.61 2.40", "Ga -1.29 3.26 -1.65", "Ga -1.29 -3.26 -1.65", "O -3.42 0.00 -2.32", "O -1.41 0.00 -4.01", "O 0.73 3.45 2.56", "O 0.73 -3.45 2.56", "In 2.60 3.33 1.34", "In 2.60 -3.33 1.34"]}, "notes_on_the_results": {"doubts": ["r²SCAN's barrier changed by +0.31 eV from the smaller supercell to the larger, so it may not be converged in the cell's size."]}, "warnings_in_any_run_including_those_set_aside": {"cutoff_below_recommended": "The cutoff of 420 eV is below the recommended 500 eV.", "lost_moment": "An atom or the cell lost its initial magnetic moment.", "changed_spin": "The magnetic moment of an atom or the cell changed by 0.0 Bohr magnetons between two SCF runs.", "changed_orbitals": "An atom's p, d or f electrons moved to other orbitals or atoms between two SCF runs.", "neb_end_point": "The first end point is at least 0.064 eV higher than another geometry on the same side of the energy maximum, so the barrier from this end point is underestimated.", "barrier_in_doubt": "The path is highest at an end point, so it has no barrier, to the accuracy of force_tolerance.", "neb_electronic_states": "The barrier may be based on energies from two different electronic states.", "no_starting_moments": "The calculation may have missed a lower-energy magnetic state."}, "run_times": ["a first look at one charge, with several r²SCAN relaxations side by side, in our DFT code (85 atoms): 240 s on 16 vCPUs (AMD EPYC).", "a stretch of the search, which is many r²SCAN relaxations and elastic bands, in our DFT code, 6 runs (85 to 253 atoms): 3,346 to 6,422 s each on 16 vCPUs (AMD EPYC).", "r²SCAN single point, in our DFT code, 2 runs (85 atoms): 22 s each on 16 vCPUs (AMD EPYC).", "r²SCAN single point, at the higher cutoff and on the finer mesh, in our DFT code, 5 runs (253 atoms): 312 to 385 s each on 16 vCPUs (AMD EPYC).", "relaxations in r²SCAN and then in HSE06, in our DFT code, 2 runs (85 atoms): 88 to 91 s each on 16 vCPUs (AMD EPYC).", "elastic bands in r²SCAN and then in HSE06, with their ends' relaxations, in our DFT code, 3 runs (85 atoms): 361 to 478 s each on 16 vCPUs (AMD EPYC).", "HSE06 single point, in our DFT code (85 atoms): 57 s on 16 vCPUs (AMD EPYC).", "r²SCAN single points that test a closed shell against spin-polarised states, in our DFT code (253 atoms): 762 s on 16 vCPUs (AMD EPYC).", "r²SCAN and HSE06 single points that test a closed shell against spin-polarised states, in our DFT code, 2 runs (85 atoms): 153 to 201 s each on 16 vCPUs (AMD EPYC)."]}